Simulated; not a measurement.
{"formula": "InNbO4", "space_group": "C2/m", "property": "infrared spectrum", "method": {"name": "r²SCAN, from the harmonic vibrations at Γ and the Born charges", "program": "dft", "known_error": "In our tests of r²SCAN on 200 measured infrared and Raman lines of 41 crystals, half of the frequencies were within 1.6% and nine in ten within 7%, soft ones worst, but no intensity was compared with a measurement."}, "notes": ["By symmetry, the optical modes are 12Ag + 6Bg, seen in Raman spectra alone; and 5Au + 10Bu, seen in infrared spectra alone.", "Only a few kinds of bond are examined in naming a mode's motion, so it may also stretch others.", "The lines are at their harmonic, transverse frequencies. Stability away from Γ wasn't calculated. Intensities are areas, averaged over directions and for a mole of the formula as it's written. A relative one has the largest as 100, and is null where symmetry forbids the line. Brackets give the direction of the field that is absorbed. Only the main shares of the kinetic energy are given.", "The remaining notes are on the crystal's structure and ground state.", "In a wide-gap oxide of Ti, V, Nb, Ta, Mo or W, the gap in r²SCAN is typically 0 to 15% below the measured edge of absorption, by our tests."], "caution": "The crystal's structure or ground state is in some doubt; see the notes after the results.", "values": {"infrared_active_lines": 15, "strongest_line_cm-1": 467, "its_intensity_km_per_mol": 2050, "total_intensity_km_per_mol": 7570, "highest_polar_longitudinal_frequency_cm-1": 990, "lines": [{"frequency_cm-1": 78, "symmetry": "Bg", "relative_intensity": null, "raman_active": true, "kinetic_energy": "Nb 81%"}, {"frequency_cm-1": 113, "symmetry": "Ag", "relative_intensity": null, "raman_active": true, "kinetic_energy": "In 43%, Nb 41%, O 16%"}, {"frequency_cm-1": 115, "symmetry": "Au (∥ b)", "relative_intensity": 9, "raman_active": false, "kinetic_energy": "Nb 55%, In 41%"}, {"frequency_cm-1": 122, "symmetry": "Ag", "relative_intensity": null, "raman_active": true, "kinetic_energy": "In 58%, Nb 27%, O 15%"}, {"frequency_cm-1": 143, "symmetry": "Bg", "relative_intensity": null, "raman_active": true, "kinetic_energy": "In 79%, Nb 15%"}, {"frequency_cm-1": 157, "symmetry": "Ag", "relative_intensity": null, "raman_active": true, "kinetic_energy": "O 65%, In 32%"}, {"frequency_cm-1": 168, "symmetry": "Bu (⊥ b)", "relative_intensity": 7, "raman_active": false, "kinetic_energy": "O 69%, In 22%"}, {"frequency_cm-1": 200, "symmetry": "Bu (⊥ b)", "relative_intensity": 11, "raman_active": false, "kinetic_energy": "O 48%, In 40%"}, {"frequency_cm-1": 203, "symmetry": "Bg", "relative_intensity": null, "raman_active": true, "kinetic_energy": "O 99%"}, {"frequency_cm-1": 207, "symmetry": "Au (∥ b)", "relative_intensity": 47, "raman_active": false, "kinetic_energy": "O 85%"}, {"frequency_cm-1": 231, "symmetry": "Bg", "relative_intensity": null, "raman_active": true, "kinetic_energy": "O 96%"}, {"frequency_cm-1": 236, "symmetry": "Ag", "relative_intensity": null, "raman_active": true, "kinetic_energy": "O 51%, Nb 29%, In 20%"}, {"frequency_cm-1": 244, "symmetry": "Bu (⊥ b)", "relative_intensity": 12, "raman_active": false, "kinetic_energy": "O 70%, In 20%"}, {"frequency_cm-1": 247, "symmetry": "Au (∥ b)", "relative_intensity": 6, "raman_active": false, "kinetic_energy": "O 98%"}, {"frequency_cm-1": 266, "symmetry": "Ag", "relative_intensity": null, "raman_active": true, "kinetic_energy": "O 46%, In 34%, Nb 20%"}, {"frequency_cm-1": 271, "symmetry": "Bu (⊥ b)", "relative_intensity": 0, "raman_active": false, "kinetic_energy": "O 44%, Nb 30%, In 25%"}, {"frequency_cm-1": 314, "symmetry": "Ag", "relative_intensity": null, "raman_active": true, "kinetic_energy": "O 73%, Nb 21%"}, {"frequency_cm-1": 332, "symmetry": "Bu (⊥ b)", "relative_intensity": 8, "raman_active": false, "kinetic_energy": "O 93%"}, {"frequency_cm-1": 356, "symmetry": "Bu (⊥ b)", "relative_intensity": 34, "raman_active": false, "kinetic_energy": "O 76%, Nb 24%"}, {"frequency_cm-1": 364, "symmetry": "Ag", "relative_intensity": null, "raman_active": true, "kinetic_energy": "O 99%"}, {"frequency_cm-1": 414, "symmetry": "Bu (⊥ b)", "relative_intensity": 19, "raman_active": false, "kinetic_energy": "O 69%, Nb 29%"}, {"frequency_cm-1": 415, "symmetry": "Ag", "relative_intensity": null, "raman_active": true, "kinetic_energy": "O 63%, Nb 34%"}, {"frequency_cm-1": 445, "symmetry": "Ag", "relative_intensity": null, "raman_active": true, "kinetic_energy": "O 96%"}, {"frequency_cm-1": 452, "symmetry": "Bu (⊥ b)", "relative_intensity": 24, "raman_active": false, "kinetic_energy": "O 96%"}, {"frequency_cm-1": 466, "symmetry": "Bg", "relative_intensity": null, "raman_active": true, "kinetic_energy": "O 96%", "motion": "stretches Nb–O"}, {"frequency_cm-1": 467, "symmetry": "Ag", "relative_intensity": null, "raman_active": true, "kinetic_energy": "O 92%"}, {"frequency_cm-1": 467, "symmetry": "Au (∥ b)", "relative_intensity": 100, "raman_active": false, "kinetic_energy": "O 96%", "motion": "stretches Nb–O"}, {"frequency_cm-1": 644, "symmetry": "Au (∥ b)", "relative_intensity": 0, "raman_active": false, "kinetic_energy": "O 95%"}, {"frequency_cm-1": 680, "symmetry": "Bg", "relative_intensity": null, "raman_active": true, "kinetic_energy": "O 96%"}, {"frequency_cm-1": 743, "symmetry": "Ag", "relative_intensity": null, "raman_active": true, "kinetic_energy": "O 91%", "motion": "stretches Nb–O"}, {"frequency_cm-1": 762, "symmetry": "Bu (⊥ b)", "relative_intensity": 48, "raman_active": false, "kinetic_energy": "O 93%", "motion": "stretches Nb–O"}, {"frequency_cm-1": 890, "symmetry": "Ag", "relative_intensity": null, "raman_active": true, "kinetic_energy": "O 93%", "motion": "stretches Nb–O"}, {"frequency_cm-1": 895, "symmetry": "Bu (⊥ b)", "relative_intensity": 44, "raman_active": false, "kinetic_energy": "O 94%", "motion": "stretches Nb–O"}]}, "structure": {"cell": {"a": 13.252, "b": 3.89, "c": 6.967, "beta": 107.35}, "sites": [["In", "4i", 0.1942, 0, 0.2986], ["Nb", "4i", 0.0985, 0, 0.7177], ["O", "4i", 0.0502, 0, 0.3695], ["O", "4i", 0.1312, 0, 0.9877], ["O", "4i", 0.2468, 0, 0.6472], ["O", "4i", 0.3731, 0, 0.3051]], "relaxed_in": "r²SCAN", "starting_structure": "a calculated one from the Open Quantum Materials Database"}, "ground_state": {"method": "r²SCAN", "program": "dft", "energy_above_hull_meV_per_atom": 45, "magnetic_order": "none"}, "notes_on_the_results": {"notes": ["The Born charges, as means over directions and each element's atoms, are 3.68 for In, 6.03 for Nb and −2.43 for O. A line's dipole needn't follow from the mean Born charges, since their principal values run from 4.57 to 7.46 for Nb and from −5.90 to −0.91 for O.", "The remaining notes are on the crystal's structure and ground state.", "The crystal lies 45 meV per atom above another structure of this formula, a measured one (COD 1524100) in space group P2/c."]}, "run_times": {"this_property": ["r²SCAN DFPT Γ-point phonons, permittivity and Born charges with their ground state (12 atoms, 72 k-points, further k-points of its own for the field's response): 22 s on 16 vCPUs (AMD EPYC)."]}}